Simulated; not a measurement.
{"formula": "Dy3Co6Sn5", "space_group": "Immm", "property": "magnetic moments under pressure", "method": {"name": "r²SCAN, from cells of slightly less and more volume with the shape and atoms relaxed, at 0 K", "program": "our DFT code", "known_error": "In our tests of r²SCAN on three strongly magnetic metals, the net moment's fall with pressure was within 12% of the measured one in two of them, but three times too small in YFe₂, and in 29 crystals whose d ln m/d ln V was 1 or more, another meta-GGA found no magnetic order in half, and typically differed by a factor of two in the rest; none of those tests used our PAW files with 4f in the core."}, "notes": ["The values leave out spin–orbit coupling.", "The remaining notes are on the crystal's structure and ground state.", "Dy is calculated as trivalent, with its 4f electrons held in the core, so their moment and levels are left out. Its PAW file is pslibrary's, regenerated with an added f projector that was set by agreement with VASP.", "r²SCAN puts the magnetic metals Cr, Fe and Co too low in energy beside many of their compounds, so one that has been made can seem unstable, most of all where that element is among its competing phases.", "The ground state's values with spin–orbit coupling are our DFT code's without it, plus the changes that VASP finds in r²SCAN, since our DFT code can't add it with our PAW files that hold 4f electrons in the core.", "r²SCAN can give a metal moments that are too large, or that the real one lacks, and can choose the wrong order."], "structure": {"cell": {"a": 4.239, "b": 9.764, "c": 12.504}, "sites": [["Dy", "2a", 0, 0, 0], ["Dy", "4i", 0, 0, 0.3181], ["Co", "4h", 0, 0.2061, 0.5], ["Co", "8l", 0, 0.2741, 0.1077], ["Sn", "2d", 0.5, 0, 0.5], ["Sn", "8l", 0, 0.3447, 0.322]], "relaxed_in": "r²SCAN", "starting_structure": "a calculated one from the Materials Project"}, "values": {"log_moment_slope_with_log_volume": 1.16, "hydrostatic_bulk_modulus_GPa": 102}, "ground_state": {"method": "r²SCAN", "program": "our DFT code", "energy_above_hull_meV_per_atom": 55, "magnetic_order_without_4f_moments": "antiferromagnetic"}, "notes_on_the_results": {"notes": ["With 2% less and more volume (steps of 0.02 in ln V), and the shape and atoms relaxed, in the same magnetic order, the pressure changes by +2.13 and −1.94 GPa, which is a bulk modulus of 102 GPa. Each 1% of volume changes a by 0.24%, b by 0.40% and c by 0.36%.", "The integral of the spin density's size, which is 0.81 μB per atom, changes by −2.38% when squeezed and by +2.27% when stretched, so d ln m/d ln V is 1.16."]}, "run_times": {"this_property": ["Our DFT code, r²SCAN relaxation in a fixed cell, 6 runs (28 atoms, 192 k-points, spin-polarised): from 88 s (4 steps) to 5.9 min (3 steps) on 16 vCPUs, summing to 15 min."]}}